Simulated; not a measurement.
{"formula": "Ni3Pt2Ga8", "space_group": "Cmmm", "property": "Bader charges", "method": {"name": "r²SCAN, with Bader's analysis of the density", "program": "our DFT code", "known_error": "In our tests on over 100 crystals, our DFT code's and VASP's mean charges of an element differed by 0.01 e in the median, and by about 0.3 e at most, in perchlorates, where our DFT code's match a calculation with all the electrons."}, "notes": ["Sites are numbered by element in the order of the structure's list, and are given only where an element's atoms differ by 0.05 e or more.", "A Bader charge is not an oxidation state: in a salt it's usually smaller, and in an alloy it also counts how the atoms share the space.", "Our own script averages the atoms' charges, and gives any maximum of the density on a bond between two like atoms of a non-metal or metalloid to those atoms.", "Electrons between the atoms, as in an electride, count as an atom's unless the density has a maximum there.", "The values leave out spin–orbit coupling."], "values": {"mean_charges_e": {"Ni": -0.47, "Pt": -1.27, "Ga": 0.49}, "charges_of_unlike_sites_e": {"Ni1": -0.17, "Ni2": -0.62}, "mean_basin_volumes_Å3": {"Ni": 13.2, "Pt": 22.8, "Ga": 13.9}}, "structure": {"cell": {"a": 8.036, "b": 12.192, "c": 4.007}, "sites": [["Ni", "2a", 0, 0, 0], ["Ni", "4h", 0.2371, 0, 0.5], ["Pt", "4i", 0, 0.2563, 0], ["Ga", "4j", 0, 0.1273, 0.5], ["Ga", "4j", 0, 0.3904, 0.5], ["Ga", "8p", 0.2475, 0.3813, 0]], "relaxed_in": "r²SCAN", "starting_structure": "a calculated one from the Alexandria database"}, "ground_state": {"method": "r²SCAN", "program": "our DFT code", "energy_above_hull_meV_per_atom": 63, "magnetic_order": "none"}, "run_times": {"this_property": ["Our DFT code, r²SCAN single point with Bader charges (13 atoms, 480 k-points): 24 s on 16 vCPUs (Intel Xeon)."]}}